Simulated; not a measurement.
{"formula": "Hf2FeAu", "space_group": "P4/mmm", "property": "plasma frequency and Fermi velocity", "method": {"name": "r²SCAN", "program": "The DFT code and BoltzTraP2 26.3.1", "known_error": "In our tests on 28 metals, its plasma frequencies missed the measured ones by 13% in the median and were mostly too high, most of all in the magnets Fe and FeSn, at 1.7 and 2.6 times the measured."}, "notes": ["BoltzTraP2 interpolated the bands from 156 irreducible k-points. The sums over the Fermi surface are at 300 K, without spin–orbit coupling. The plasma frequency is Drude's, unscreened. All electrons are taken to have one mean free path λ, which isn't calculated. Correlations that make electrons heavier are left out.", "These are the figures of the magnetic order that is given, and can change much with that order.", "The remaining notes are on the crystal's structure and ground state.", "r²SCAN puts the magnetic metals Cr, Fe and Co too low in energy beside many of their compounds, so one that has been made can seem unstable, most of all where that element is among its competing phases.", "r²SCAN can give a metal moments that are too large, or that the real one lacks, and can choose the wrong order."], "values": {"plasma_frequency_eV": 4.5, "rms_fermi_velocity_1e5_m_per_s": 4.8, "resistivity_times_mean_free_path_1e-16_ohm_m2": 12.5, "lowest_plasma_frequency_eV": 2.75, "highest_plasma_frequency_eV": 5.15, "resistivity_times_mean_free_path_along_best_axis_1e-16_ohm_m2": 9.74, "resistivity_times_mean_free_path_along_worst_axis_1e-16_ohm_m2": 28.8}, "structure": {"cell": {"a": 3.234, "c": 6.78}, "sites": [["Hf", "2g", 0, 0, 0.2258], ["Fe", "1c", 0.5, 0.5, 0], ["Au", "1d", 0.5, 0.5, 0.5]], "relaxed_in": "r²SCAN", "starting_structure": "a calculated one from the Alexandria database"}, "ground_state": {"method": "r²SCAN", "program": "dft", "energy_above_hull_meV_per_atom": 75, "magnetic_order": "antiferromagnetic"}, "notes_on_the_results": {"notes": ["The plasma frequency is 5.15 eV in the ab plane and 2.75 along c, with a root mean square of 4.50. On their own k-mesh, these sums have 0.59 states per eV and atom at the Fermi level.", "The resistivity times λ is 9.74 × 10⁻¹⁶ Ω m² in the ab plane and 28.8 along c, with a harmonic mean of 12.5."]}, "run_times": {"this_property": ["r²SCAN single point with band energies, 3 runs (8 atoms, 1,536 k-points, spin-polarised): from 46 s (bands at 156 k-points) to 97 s (bands at 320 k-points) on 16 vCPUs, summing to 3.2 min.", "BoltzTraP2, band interpolation and Boltzmann transport, 2 runs (8 atoms, 14 bands): 8 s (70 irreducible k-points) and 8 s (156 irreducible k-points) on 4 vCPUs (Intel Xeon).", "Together these used 53 vCPU-minutes."]}}